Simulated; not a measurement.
{"formula": "LiV3O8", "space_group": "P2_1/m", "property": "the electronic and static permittivities, Born charges and optical vibrations at Γ", "method": {"name": "the dielectric response, starting from the crystal as relaxed in r²SCAN+D4", "program": "our DFT code", "run_in": "r²SCAN+D4", "as_run": ["Our DFT code calculated the response to a field by perturbation theory in r²SCAN, and the vibrations at Γ from displacements in r²SCAN+D4, for the relaxed crystal."], "by_quantity": ["birefringence: r²SCAN, of the electrons alone, at long wavelengths; in size", "electronic permittivity: r²SCAN", "refractive index: r²SCAN, of the electrons alone, at long wavelengths"], "in_general": "Perturbation theory gives the electronic permittivity and, except in most magnets, the Born charges. Where it can't take the ground state's functional, another stands in. Harmonic vibrations give the ions' part. Against measurements, r²SCAN's electronic permittivity was typically 5% off (HSE06's 2%), at worst 31% high or 66% low, and the top frequency 3%. Across 120 crystals, r²SCAN's static permittivity was typically 4% off below 20, and 21% above. Our DFT code gives the electrons' response and force constants. A repeat uses VASP. Our own scripts take slopes where runs give only forces or Berry phases, impose symmetry and sum rules, find the modes, and apply Gonze and Lee's formulas."}, "notes": ["Our DFT code calculated the response to a field by perturbation theory in r²SCAN, and the vibrations at Γ from displacements in r²SCAN+D4, for the relaxed crystal."], "caution": "Some of these results are doubtful; see the notes after them.", "structure": {"cell": {"a": 6.615, "b": 3.54, "c": 11.698, "beta": 104.54}, "sites": [["Li", "2e", 0.1851, 0.25, 0.1809], ["V", "2e", 0.6979, 0.25, 0.0383], ["V", "2e", 0.7303, 0.25, 0.3066], ["V", "2e", 0.8661, 0.25, 0.5806], ["O", "2e", 0.0544, 0.25, 0.4288], ["O", "2e", 0.1801, 0.25, 0.6759], ["O", "2e", 0.3919, 0.25, 0.9585], ["O", "2e", 0.5033, 0.25, 0.2182], ["O", "2e", 0.6656, 0.25, 0.4497], ["O", "2e", 0.7575, 0.25, 0.688], ["O", "2e", 0.825, 0.25, 0.9376], ["O", "2e", 0.8771, 0.25, 0.1734]], "relaxed_in": "r²SCAN+D4", "starting_structure": "a calculated one from the Materials Project"}, "values": {"electronic_permittivity": "5.18 (in r²SCAN)", "static_permittivity": null, "refractive_index": "2.275 (in r²SCAN)", "birefringence": "0.582 (in r²SCAN)", "lowest_optical_vibration_at_Γ_in_cm⁻¹": -38, "highest_vibration_at_Γ_without_the_longitudinal_shift_in_cm⁻¹": 1067, "highest_vibration_at_Γ_with_the_longitudinal_shift_in_cm⁻¹": 1069}, "notes_on_the_results": {"notes": ["Electronic permittivity ε∞, with the ions held: 6.28 along b, and from 3.70 to 5.54 in the plane of a and c, with a mean of 5.18. Well below the gap and above the vibrations, the mean gives a refractive index of 2.275, and the birefringence is 0.582.", "Born charges in e, as means over directions, with their range over an element's sites: Li +1.47, V +4.82 to +5.67, O −2.84 to −1.40.", "The static permittivity is too unsure to count as a result. A polar vibration, at 37i cm⁻¹, is too near zero to tell whether the crystal would distort, since for such a vibration a real frequency under 48 cm⁻¹ can't be told from an imaginary one. From the electrons and the real vibrations alone, the static permittivity would be 54.1 along b, and from 6.93 to 30.5 in the plane of a and c, with a mean of 30.5.", "Optical vibrations at Γ, without the longitudinal shift, run from 38i to 1067 cm⁻¹, and number 69. Other imaginary ones lie at 37i cm⁻¹. The lowest one's kinetic energy is 95% Li, and the highest one's 74% O and 26% V. With the field that a long polar wave brings, the highest frequency in any direction is 1069 cm⁻¹."], "on_the_method": {"caveats": ["Other imaginary ones lie at 37i cm⁻¹.", "The static permittivity is too unsure to count as a result. A polar vibration, at 37i cm⁻¹, is too near zero to tell whether the crystal would distort, since for such a vibration a real frequency under 48 cm⁻¹ can't be told from an imaginary one."]}}, "run_times": {"this_calculation": ["Our DFT code, r²SCAN+D4 finite-difference Γ-point phonons with their ground state (24 atoms, 60 k-points): 6.1 min on 16 vCPUs (Intel Xeon).", "Our DFT code, r²SCAN DFPT permittivity and Born charges with their ground state (24 atoms, 60 k-points, further k-points of its own for the field's response): 37 s on 16 vCPUs (AMD EPYC).", "Together these used 1.8 vCPU-hours."]}}